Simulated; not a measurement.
{"fragment": "SiH2CH3", "formula": "SiCH5", "covered_by": "Si*, 21 in the cell, or 16.9 a nm²", "face": "tetragonal MoSi₂(112)", "about": "Part of a network of reactions for the thermal atomic layer deposition of MoSi2 on itself. The slab was cut from the crystal at rev-vdW-DF2's lattice (a = 3.215, c = 7.867 Å), and is 8.3 Å thick, with its lowest 57% of atoms held and Si outermost. In rev-vdW-DF2 it had the lowest surface energy of 19 endings of 9 low-index faces that aren't polar, each in its smallest cell, at chemical potentials midway between those of the film's equilibria with its two neighbouring solids. In rev-vdW-DF2's tests of this slab with Cl, CO and an adatom, a finer k-mesh than the energies' moved an energy of adsorption by up to 0.02 eV (1.8%), a wider cell (where the site was the same) by 0.03 eV (2.3%), and more held layers by 0.09 eV (7.4%), where the percentages are of those energies' mean size. Its outer atoms shift off their symmetric places, in patterns that lie within 0.02 eV a cell of one another. The film is taken to be this form of the crystal, though it may grow in another, or be amorphous.", "method": "Plane-wave PAW DFT in our DFT code. rev-vdW-DF2 made the structures and vibrations, from starts that learned potentials proposed, and r²SCAN+rVV10, optB88-vdW and RPBE are single points on those structures. optB88-vdW is close kin to rev-vdW-DF2, so their agreement shows little. RPBE has no dispersion, so it binds large fragments too weakly, to the slab and to each other. A star marks what is adsorbed. Energies are electronic, with no zero-point energy unless they say so. PET-MAD ran with D3 dispersion. The slab is Mo24Si60, with its lowest 48 atoms held, in a cell of 1.24 nm² by 27.5 Å, with a dipole correction. Its k-mesh is 2×2 shifted for structures and 3×3 for energies, which are extrapolated from a Gaussian smearing of 0.2 eV. Each energy had a search for lower electronic states. rev-vdW-DF2's also tested for a magnet, and the other methods have spin only where it found one. In a bond or a structure the slab's atoms are marked (s) and the layer's (l), and z is from the slab's highest atom under the layer alone. Atoms count as bonded within 1.22 times the sum of their covalent radii plus 0.1 Å, and hollows of different stacking aren't told apart. Wavenumbers are with the slab held still, so by the reduced mass the stretch of a bond to one of its atoms is too low, by up to about half where that atom is much the lighter. The layer is held still too, so the stretch of a heavy atom's bond to one of its light atoms can be several times too low. The layer serves as the surface. Its atoms stay near their places in the lowest arrangement found in which all touch the slab, and none of the slab's moves by over about 1.8 Å. Each energy is taken against that layer alone. Whatever the equation names is added to the whole layer. Whether such a layer would form, or last at a process's temperature, isn't tested here.", "the_layer_alone_in_rev-vdW-DF2": {"copies_by_their_bonds": {"Si to 1 Si": 10, "Si to 1 Mo and 2 Si": 5, "Si to 1 Mo and 3 Si": 2, "no bond to the slab": 2, "Si to 1 Mo and 1 Si": 1, "Si to 1 Mo and 4 Si": 1}, "contacts_of_bonding_length_between_copies": {"Si–Si": 33}, "it_rebuilds_the_face": "It moves atoms of the slab by up to about 1.6 Å."}, "known_errors": ["Against 9 binding energies of H, O and small molecules on Ru, Rh and Ir, derived from measurements, the mean absolute error was 0.33 eV (29% of the mean size) in rev-vdW-DF2, 0.49 (43%) in r²SCAN+rVV10, 0.33 (29%) in optB88-vdW and 0.29 (25%) in RPBE. In rev-vdW-DF2, all of them were too strong. RPBE's error is mostly that of NH₃ and two alkanes, which it binds too weakly or not at all. In rev-vdW-DF2, 7 differences between them of over 0.2 eV (0.61 on average) were 25% off, and 100% had the right sign. So rev-vdW-DF2 missed our pass mark (0.2 eV and 25%, with differences under 50% off and 85% right in sign). Trends between faces are barely tested. No measured case had a halogen, a precursor or a large ligand, or was on Mo or a compound.", "That check is of clean faces. Among spectators only two values were checked, water's binding among O on Ru and CO's barrier to burning among O on Rh (with 0.44 of a layer, against the measured 0.5), and the mean absolute error was 0.18 eV (20% of the mean size) in rev-vdW-DF2, 0.33 (37%) in r²SCAN+rVV10, 0.18 (21%) in optB88-vdW and 0.27 (30%) in RPBE. These are too few for a pass.", "A lower arrangement may exist. A fragment that is no step's reactant has seldom had such a start.", "Of 161 random states and tops on covered faces, a search twice as long from another seed found one lower by over 0.1 eV for 29 (18%), by 1.12 eV at most, and only a higher one for 25. It found one for 1 of the 2 that had none.", "In 14 random cases with no spin in the narrower cells, VASP's r²SCAN+rVV10 gave the saddles' heights over their two ends within 0.008 eV of this program's on average (1.0% of their mean size), and 0.04 eV at worst."], "search": "The learned potential PET-MAD relaxed 40 starts, and then 16 changes to the lowest. Another learned potential relaxed the lowest again, with more starts. DFT relaxed 5 of the proposed structures.", "reaction": "CH4(g) + SiH4(g) → SiH2CH3* + 1.5 H2(g)", "its_energy_eV": {"covered": {"rev-vdW-DF2": -0.61, "r²SCAN+rVV10": -0.82, "optB88-vdW": -0.74, "RPBE": 0.11, "range": "0.93 eV, 163% of their mean size (0.21 eV without RPBE)", "signs": "differ, but only by RPBE's"}, "clean": {"rev-vdW-DF2": -0.62, "r²SCAN+rVV10": -0.67, "optB88-vdW": -0.66, "RPBE": -0.16}}, "rise_from_the_clean_face_eV": {"rev-vdW-DF2": 0.02, "r²SCAN+rVV10": -0.15, "optB88-vdW": -0.08, "RPBE": 0.27, "range": "0.42 eV, 323% of their mean size (0.17 eV without RPBE)", "signs": "differ, but only by RPBE's"}, "in_rev-vdW-DF2": {"bonded": "Si to 1 Si", "bonded_on_the_clean_face": "Si to 1 Si", "bonds_to_the_slab_Å": {"Si5–Si(l)": [2.36]}, "own_bonds_Å": {"C1–H2": 1.1, "C1–H3": 1.1, "C1–H4": 1.1, "C1–Si5": 1.88, "Si5–H6": 1.5, "Si5–H7": 1.5}, "bader_charge_e": 0.13, "bader_charges_e": {"C1": -0.72, "H2": 0.01, "H3": 0.01, "H4": 0.02, "Si5": 2.1, "H6": -0.66, "H7": -0.65}, "work_function_eV": {"the_layer_alone": 4.62, "with_it": 4.47}, "wavenumbers_cm-1": "54 69 108 129 167 276 416 587 649 687 830 847 904 1228 1396 1400 2096 2128 2935 3015 3016", "structure_Å": "C1 0.00 0.00 4.51; H2 0.36 -0.71 3.75; H3 -1.10 -0.03 4.51; H4 0.36 -0.34 5.49; Si5 0.58 1.76 4.19; H6 2.03 1.97 4.50; H7 -0.19 2.67 5.11; Si(l) 0.08 2.66 2.07"}, "doubts": ["Some of these results are doubtful; see the notes after them."], "notes_on_the_results": {"doubts": ["SiH2CH3* moves distant atoms of the slab or the layer by up to 0.62 Å, so its energy may include a change of the face itself."]}, "run_times": ["a search for a fragment's layers with the learned potential PET-MAD (113 atoms): 2,237 s on 16 vCPUs (AMD EPYC).", "anneals by molecular dynamics, and relaxations with a learned potential, and not DFT (105 atoms): 147 s on one shared H100.", "relaxations with a learned potential, and not DFT, 2 runs (105 to 112 atoms): 1 to 22 s each on one shared H100.", "rev-vdW-DF2 relaxation of a slab in our DFT code, 10 runs (105 to 112 atoms): 83 to 347 s each on 16 vCPUs (AMD EPYC, Intel Xeon).", "rev-vdW-DF2 single point on a slab in our DFT code, with a search for lower electronic states, 6 runs (105 to 112 atoms): 18 to 531 s each on 16 vCPUs (AMD EPYC, Intel Xeon).", "a search for a fragment's poses with the learned potential PET-MAD (112 atoms): 390 s on 16 vCPUs (Intel Xeon).", "r²SCAN+rVV10 single point on a slab in our DFT code, with a search for lower electronic states, 3 runs (105 to 112 atoms): 304 to 555 s each on 16 vCPUs (Intel Xeon).", "optB88-vdW single point on a slab in our DFT code, with a search for lower electronic states, 3 runs (105 to 112 atoms): 37 to 135 s each on 16 vCPUs (AMD EPYC, Intel Xeon).", "RPBE single point on a slab in our DFT code, with a search for lower electronic states, 3 runs (105 to 112 atoms): 45 to 250 s each on 16 vCPUs (Intel Xeon).", "rev-vdW-DF2 force constants of an adsorbate by finite differences in our DFT code, 2 runs (112 atoms): 266 to 467 s each on 16 vCPUs (AMD EPYC)."]}